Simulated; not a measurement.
{"formula": "LuNiAl", "space_group": "P-62m", "property": "relaxed structure and formation energy", "method": {"name": "r²SCAN", "program": "dft", "known_error": "On alloys and other crystals with few anions or none in our tests, it missed measured formation enthalpies by 0.05 eV per atom and volumes by 1.5% on average. Its competing phases and elements may have used one too. Put on one zero, their energies agreed within 0.13 meV per atom in nine of ten, but about one magnetic run in fifty ended in another state."}, "notes": ["A learned potential took the relaxation's first steps, and DFT finished it. No distortion of lower symmetry was looked for, except any that an order of spins or orbitals brings, so the crystal may be unstable against one.", "The hull is built from a list of measured and predicted phases of these elements, in the same method. Most of those were relaxed by a learned potential and then loosely by DFT, which in a few left the potential's cell as it was.", "In our tests the cohesive energies of 22 transition metals missed by 0.4 eV per atom on average, and a compound carries its elements' errors in proportion.", "The states at the Fermi level are averaged over about 0.1 eV.", "A label such as Ni1 counts that element's sites, in the structure's order.", "The formation energy is relative to hcp Lu (ferromagnetic in r²SCAN, unlike the real metal; the moments lower it by about 25 meV per atom), ferromagnetic fcc Ni and fcc Al.", "A real form can lie above another if it is made at high pressure or temperature. DFT can also misrank two forms, as r²SCAN puts rutile above anatase, and hcp Co above bcc."], "structure": {"cell": {"a": 6.859, "c": 3.752}, "sites": [["Lu", "3f", 0.4158, 0, 0], ["Ni", "1a", 0, 0, 0], ["Ni", "2d", "1/3", "2/3", 0.5], ["Al", "3g", 0.761, 0, 0.5]], "relaxed_in": "r²SCAN", "before_relaxation": {"source": "a calculated one from the Materials Project", "space_group": "P-62m", "cell": {"a": 6.778, "c": 3.836}, "sites": [["Lu", "3f", 0.4156, 0, 0], ["Ni", "1a", 0, 0, 0], ["Ni", "2d", "1/3", "2/3", 0.5], ["Al", "3g", 0.7628, 0, 0.5]]}}, "values": {"formation_energy_eV_per_atom": -0.628, "energy_above_hull_meV_per_atom": 11, "cohesive_energy_eV_per_atom": 4.82, "band_gap_eV": 0.0, "states_at_fermi_level_per_eV_per_atom": 0.66, "unenhanced_sommerfeld_coefficient_mJ_per_K2_per_mol_of_atoms": 1.56, "density_g_per_cm3": 8.49, "volume_Å3_per_atom": 16.99, "magnetic_order": "none", "dimensions_of_bonding": 3, "is_polar": false, "nearest_neighbours_Å": {"Ni–Al": 2.49, "Lu–Ni": 2.79}, "neighbours": {"Lu": "5 Ni (4 at 2.79 and 1 at 2.85 Å), 6 Al (2 at 3.02 and 4 at 3.11 Å) and 4 Lu at 3.57 Å", "Ni1": "6 Al at 2.49 Å and 3 Lu at 2.85 Å", "Ni2": "3 Al at 2.67 Å and 6 Lu at 2.79 Å", "Al": "4 Ni (2 at 2.49 and 2 at 2.67 Å), 2 Al at 2.84 Å and 6 Lu (2 at 3.02 and 4 at 3.11 Å)"}, "shortest_distances_of_other_pairs_Å": {"Ni–Ni": 3.75}, "lowest_mixture_of_other_formulas": [{"formula": "Lu2Ni2Al", "space_group": "Immm", "share_of_atoms": 0.556, "formation_energy_eV_per_atom": -0.579, "structure_is_from": "the Materials Project"}, {"formula": "LuNiAl2", "space_group": "Cmcm", "share_of_atoms": 0.444, "formation_energy_eV_per_atom": -0.683, "structure_is_from": "the Materials Project"}], "energy_above_that_mixture_meV_per_atom": -3}, "measured": ["Measured: Sommerfeld coefficient 2.13 mJ/(K²·mol of atoms) (heat capacity).", "Measured: band gap 0 eV (a metal, no gap)."], "notes_on_the_results": {"notes": ["The crystal lies 11 meV per atom above another structure of this formula, one built by analogy with a form of LuNiGa, in space group Pnma. That structure has a formation energy of −0.639 eV per atom and 17.0 Å³ per atom, and is listed with 12 atoms in its primitive cell. On its own mesh of k-points, that structure's gap is zero in r²SCAN.", "The relaxed crystal is itself among the listed phases, one from the Materials Project, and the Materials Project or the COD lists a sample in its space group.", "No lower state came from starting with parallel or opposed spins."]}, "run_times": {"relaxation_and_ground_state": ["r²SCAN single point, 9 runs (9 atoms): from 8 s (250 k-points, light settings) to 20 s (250 k-points, spin-polarised, light settings) on 4 vCPUs (AMD EPYC), summing to 2.3 min.", "r²SCAN single point, 3 runs (18 atoms, spin-polarised, light settings): from 11 s (5×5×5 k-mesh) to 43 s (180 k-points) on 16 vCPUs (AMD EPYC), summing to 67 s.", "r²SCAN relaxation (9 atoms, 270 k-points, 6 steps): 22 s on 4 vCPUs (AMD EPYC).", "r²SCAN relaxation (9 atoms, 686 k-points, 6 steps): 16 s on 16 vCPUs (AMD EPYC).", "r²SCAN single point with band energies (9 atoms, 396 k-points, bands at 148 k-points): 14 s on 16 vCPUs (AMD EPYC).", "Together these used 36 vCPU-minutes."]}}